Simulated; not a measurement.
{"formula": "RaMnN2", "space_group": "Cmce", "property": "relaxed structure and formation energy", "method": {"name": "r²SCAN", "program": "dft", "known_error": "On magnetic metals in our tests, it missed measured formation enthalpies by 0.08 eV per atom and volumes by 2% on average."}, "notes": ["DFT took every step of the relaxation. No distortion of lower symmetry was looked for, except any that an order of spins or orbitals brings, so the crystal may be unstable against one.", "The values with spin–orbit coupling rest on a further run, with no atom moved and the spins started along c. All the others leave it out.", "The hull is built from a list of measured and predicted phases of these elements, in the same method. Most of those were relaxed by a learned potential and then loosely by DFT, which in a few left the potential's cell as it was.", "In our tests the cohesive energies of 22 transition metals missed by 0.4 eV per atom on average, and a compound carries its elements' errors in proportion.", "The states at the Fermi level are averaged over about 0.1 eV.", "A label such as N1 counts that element's sites, in the structure's order.", "The formation energy is relative to bcc Ra, antiferromagnetic δ-Mn (lower in r²SCAN than its usual form) and N₂ molecules.", "Our list of phases has no other structure of this formula, so none was compared.", "Nearly all the compounds of Ra from which the hull is built are copies of like elements' compounds, so a missing competing phase is likelier than usual.", "Radium has no stable isotope, so this crystal is radioactive.", "r²SCAN can give a metal moments that are too large, or that the real one lacks, and can choose the wrong order."], "structure": {"cell": {"a": 5.923, "b": 11.616, "c": 7.931}, "sites": [["Ra", "8f", 0, 0.1587, 0.0633], ["Mn", "8f", 0, 0.0497, 0.6371], ["N", "8e", 0.25, 0.4079, 0.25], ["N", "8f", 0, 0.1068, 0.4196]], "relaxed_in": "r²SCAN", "before_relaxation": {"source": "a guess, made by putting other elements into another crystal's structure, with its cell estimated from like compounds, by learned potentials and a fit to DFT's volumes", "space_group": "Cmce", "cell": {"a": 5.887, "b": 11.974, "c": 7.996}, "sites": [["Ra", "8f", 0, 0.1578, 0.0587], ["Mn", "8f", 0, 0.0493, 0.6347], ["N", "8e", 0.25, 0.4127, 0.25], ["N", "8f", 0, 0.1103, 0.4155]]}}, "values": {"formation_energy_eV_per_atom": -0.724, "energy_above_hull_meV_per_atom": 0, "cohesive_energy_eV_per_atom": 4.29, "band_gap_eV": 0.0, "states_at_fermi_level_per_eV_per_atom": 0.28, "unenhanced_sommerfeld_coefficient_mJ_per_K2_per_mol_of_atoms": 0.67, "density_g_per_cm3": 7.52, "volume_Å3_per_atom": 17.05, "magnetic_order": "antiferromagnetic", "kind_of_order_is_decided_in_this_method": true, "net_moment_μB_per_formula_unit": 0.0, "formation_energy_with_spin_orbit_eV_per_atom": -0.725, "band_gap_with_spin_orbit_eV": 0.0, "states_at_fermi_level_with_spin_orbit_per_eV_per_atom": 0.28, "dimensions_of_bonding": 3, "is_polar": false, "nearest_neighbours_Å": {"Mn–N": 1.8, "Ra–N": 2.89}, "neighbours": {"Ra": "10 N (6 at 2.89 to 3.03 and 4 at 3.57 to 3.59 Å) and 2 Mn at 3.39 and 3.44 Å", "Mn": "4 N (2 at 1.80, 1 at 1.85 and 1 at 1.87 Å) and 1 Mn at 2.46 Å [MnN₄ tetrahedron, angles 97 to 113°]", "N1": "2 Mn at 1.80 Å (148° apart) and 6 Ra (2 at 2.99, 2 at 3.57 and 2 at 3.59 Å)", "N2": "2 Mn at 1.85 and 1.87 Å (83° apart) and 4 Ra (1 at 2.89, 1 at 2.95 and 2 at 3.03 Å)"}, "shortest_distances_of_other_pairs_Å": {"Ra–Ra": 3.78}, "lowest_mixture_of_other_formulas": [{"formula": "Ra2MnN3", "space_group": "Cmce", "share_of_atoms": 0.75, "formation_energy_eV_per_atom": -0.688, "structure_is_by_analogy": true}, {"formula": "MnN", "space_group": "Fm-3m", "share_of_atoms": 0.25, "formation_energy_eV_per_atom": -0.587, "structure_is_from": "the Materials Project"}], "energy_above_that_mixture_meV_per_atom": -61}, "notes_on_the_results": {"notes": ["Through its 10 N, Ra shares faces with 7 Ra and 2 Mn, edges with 2 Ra and 5 Mn, and corners with 12 Ra and 4 Mn. Through its 4 N, Mn shares faces with 2 Ra, edges with 5 Ra and 1 Mn, and corners with 4 Ra and 2 Mn (Mn–N–Mn 148°).", "The relaxed crystal is itself among the listed phases, one built by analogy with a form of BaMnN₂.", "It has no gap, as the valence and conduction bands overlap, by at least 0.64 eV.", "With spin–orbit coupling it has no gap, as the valence and conduction bands overlap by at least 0.64 eV. Without it there is none, as they overlap by at least 0.64 eV. The two overlaps come from different k-points, so a change in them needn't all be the coupling's."]}, "run_times": {"relaxation_and_ground_state": ["r²SCAN single point, 2 runs (16 atoms): 39 s (192 k-points, light settings) and 66 s (45 k-points, spin-polarised) on 4 vCPUs (Intel Xeon).", "r²SCAN single point, 18 runs (spin-polarised): from 33 s (16 atoms, 192 k-points, light settings) to 15 min (32 atoms, 96 k-points, light settings) on 16 vCPUs (Intel Xeon), summing to 35 min.", "r²SCAN single point (32 atoms, 96 k-points, spin-polarised, light settings): 16 min on 32 vCPUs (Intel Xeon).", "r²SCAN relaxation, 7 runs (spin-polarised): from 4.7 min (16 atoms, 160 k-points, 10 steps) to 15 min (32 atoms, 80 k-points, 9 steps) on 16 vCPUs (Intel Xeon), summing to 60 min.", "r²SCAN single point, with its SCF unconverged, 2 runs (32 atoms, 96 k-points, spin-polarised, light settings): 7.6 to 14 min each on 16 vCPUs (Intel Xeon).", "r²SCAN single point with band energies, 3 runs (16 atoms, 400 k-points, spin-polarised): from 1.7 min (bands at 19 k-points) to 3.6 min (bands at 172 k-points) on 16 vCPUs (Intel Xeon), summing to 7.4 min.", "r²SCAN single point with density of states (16 atoms, 90 k-points, 720-point k-mesh for the density of states, spin-polarised): 2.0 min on 16 vCPUs (Intel Xeon).", "r²SCAN+SOC single point with density of states (16 atoms, 90 k-points, 720-point k-mesh for the density of states): 15 min on 16 vCPUs (Intel Xeon).", "r²SCAN+SOC single point with band energies (16 atoms, 90 k-points, bands at 12 k-points): 6.8 min on 16 vCPUs (Intel Xeon).", "Together these used 48 vCPU-hours."]}}